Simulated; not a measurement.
{"formula": "Na2Mn2(C2O4)3·2H2O", "space_group": "P2_1/c", "property": "band gap and magnetic moments under pressure", "method": {"name": "r²SCAN+U+rVV10 (U = 1.7 eV on Mn), from cells of slightly less and more volume with the shape and atoms relaxed, at 0 K", "program": "dft", "known_error": "In our tests of r²SCAN on nine mostly stiff crystals without moments, the gap's dE/d ln V was on average 1.0 eV from the measured one and its dE/dP 7 meV per GPa, though a soft crystal's error per GPa can be many times that, and those tests say nothing of a magnet's slopes."}, "notes": ["The remaining notes are on the crystal's structure and ground state.", "In our tests on oxides of divalent Mn or Ni, the gap in r²SCAN with a U was mostly too narrow, by up to 1.8 eV.", "r²SCAN+U+rVV10 can choose the wrong magnetic order, or give one to a crystal that really has none."], "values": {"gap_slope_with_pressure_meV_per_GPa": -113, "gap_slope_with_log_volume_eV": 2.81, "least_direct_gap_slope_with_log_volume_eV": 2.68, "log_moment_slope_with_log_volume": 0.01, "hydrostatic_bulk_modulus_GPa": 24.9}, "structure": {"cell": {"a": 5.931, "b": 15.628, "c": 7.014, "beta": 99.76}, "sites": [["Na", "4e", 0.0337, 0.1809, 0.1995], ["Mn", "4e", 0.2317, 0.102, 0.7981], ["H", "4e", 0.3306, 0.0222, 0.1505], ["H", "4e", 0.4602, 0.1133, 0.1616], ["C", "4e", 0.006, 0.5378, 0.0718], ["C", "4e", 0.29, 0.6577, 0.7009], ["C", "4e", 0.4413, 0.7389, 0.7432], ["O", "4e", 0.0782, 0.6694, 0.6552], ["O", "4e", 0.0912, 0.1059, 0.491], ["O", "4e", 0.1104, 0.526, 0.241], ["O", "4e", 0.3186, 0.0818, 0.1066], ["O", "4e", 0.3505, 0.2301, 0.7699], ["O", "4e", 0.3489, 0.6941, 0.2874], ["O", "4e", 0.3939, 0.5872, 0.7158]], "relaxed_in": "r²SCAN+U+rVV10 (U = 1.7 eV on Mn)", "starting_structure": "a measured one from the Crystallography Open Database"}, "ground_state": {"method": "r²SCAN+U+rVV10", "program": "dft", "energy_above_hull_meV_per_atom": 83, "band_gap_eV": 2.8, "magnetic_order": "antiferromagnetic"}, "notes_on_the_results": {"notes": ["With 2% less and more volume (steps of 0.02 in ln V), and the shape and atoms relaxed, in the same magnetic order, the pressure changes by +0.51 and −0.48 GPa, which is a bulk modulus of 24.9 GPa. Each 1% of volume changes a by 0.11%, b by 0.08% and c by 0.88%, and the angles too.", "The r²SCAN+U+rVV10 gap changes by −58 meV when squeezed and by +54 meV when stretched, so dE/d ln V is 2.81 eV and dE/dP is −113.2 meV per GPa.", "The least direct gap changes by −54 meV when squeezed and by +53 meV when stretched, so its dE/d ln V is 2.68 eV and its dE/dP is −107.8 meV per GPa.", "The integral of the spin density's size, which is 0.35 μB per atom, changes by −0.01% when squeezed and by +0.01% when stretched, so d ln m/d ln V is 0.01."]}, "run_times": {"this_property": ["r²SCAN+U+rVV10 relaxation in a fixed cell, 7 runs (112 atoms, 36 k-points, spin-polarised): from 2.5 min (5 steps) to 9.2 min (7 steps) on 16 vCPUs (Intel Xeon), summing to 31 min.", "r²SCAN+U+rVV10 single point with band energies, 3 runs (112 atoms, 36 k-points, bands at 30 k-points, spin-polarised): 2.5 to 3.3 min each on 16 vCPUs (Intel Xeon), summing to 8.5 min.", "Together these used 11 vCPU-hours."]}}